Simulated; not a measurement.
{"formula": "PdRhIrS4", "space_group": "Imma", "property": "Bader charges", "method": {"name": "r²SCAN, with Bader's analysis of the density", "program": "our DFT code", "known_error": "In our tests on over 100 crystals, our DFT code's and VASP's mean charges of an element differed by 0.01 e in the median, and by about 0.3 e at most, in perchlorates, where our DFT code's match a calculation with all the electrons."}, "notes": ["A Bader charge is not an oxidation state: in a salt it's usually smaller, and in an alloy it also counts how the atoms share the space.", "Our own script averages the atoms' charges, and gives any maximum of the density on a bond between two like atoms of a non-metal or metalloid to those atoms.", "Electrons between the atoms, as in an electride, count as an atom's unless the density has a maximum there.", "The values leave out spin–orbit coupling."], "structure": {"cell": {"a": 7.059, "b": 7.098, "c": 9.757}, "sites": [["Pd", "4e", 0, 0.25, 0.627], ["Rh", "4c", 0.25, 0.25, 0.25], ["Ir", "4a", 0, 0, 0], ["S", "8h", 0, 0.0268, 0.2415], ["S", "8i", 0.2216, 0.25, 0.0071]], "relaxed_in": "r²SCAN", "starting_structure": "a calculated one from the Alexandria database"}, "values": {"mean_charges_e": {"Pd": 0.32, "Rh": 0.58, "Ir": 0.62, "S": -0.38}, "mean_basin_volumes_Å3": {"Pd": 20.1, "Rh": 13.9, "Ir": 15.3, "S": 18.2}}, "ground_state": {"method": "r²SCAN", "program": "our DFT code", "energy_above_hull_meV_per_atom": 49, "magnetic_order": "none"}, "run_times": {"this_property": ["Our DFT code, r²SCAN single point with Bader charges (14 atoms, 7×7×7 k-mesh): 9 s on 16 vCPUs (AMD EPYC)."]}}